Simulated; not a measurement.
{"formula": "BN", "space_group": "P6_3/mmc", "property": "point defect", "of": {"defect": "C on N's site"}, "method": {"name": "HSE06 supercell at one k-point, with the atoms held where r²SCAN+rVV10 left them after a search in PBEsol, and corrected for its size", "program": "VASP 6.6.1, with our DFT code for the band gap and the permittivities, and pydefect 0.10.1 for the correction"}, "notes": ["Charges from +1 to −1 were calculated, in a supercell of 96 atoms whose images lie 10.0 Å apart. There, at one mean-value k-point, away from Γ, VASP relaxed seven defect structures with PBEsol, and then, with r²SCAN+rVV10, the best at each charge that the defect held. A relaxation stops, often at its first step in the second functional, once it is predicted to gain under 4 meV more in the first or 8 meV in the second, and that gain is counted. One that runs out of steps may have up to 50 meV left. The size correction (after Kumagai and Oba) uses a static permittivity of 3.0 to 6.3 by axis.", "Only the nearest neighbours are listed, so longer bonds may be left out.", "The remaining notes are on the crystal's structure and ground state.", "A crystal with this formula and space group has been made, but this one began from another, predicted structure, and needn't have the same arrangement of atoms.", "The gap in r²SCAN+rVV10 is typically 20 to 30% too narrow, by our tests."], "caution": "Some of these results are doubtful; see the notes after them.", "values": {"host_band_gap_eV": 4.87, "stable_charges": [0, -1], "transition_levels": [{"charges": "0/-1", "above_valence_band_eV": 2.43, "below_conduction_band_eV": 2.44}]}, "structure": {"cell": {"a": 2.5, "c": 6.587}, "sites": [["B", "2b", 0, 0, 0.25], ["N", "2c", "1/3", "2/3", 0.25]], "relaxed_in": "r²SCAN+rVV10", "starting_structure": "a calculated one from the Alexandria database"}, "ground_state": {"method": "r²SCAN+rVV10", "program": "our DFT code", "energy_above_hull_meV_per_atom": 0, "magnetic_order": "none"}, "notes_on_the_results": {"notes": ["The perfect crystal gains by a distortion that a defect or a carrier set off in another calculation, so it is probably unstable at 0 K, and these numbers are for the undistorted form.", "VASP then ran HSE06 on three of the defect's structures and on the perfect cell, with the atoms held. Those are the states that were stable in r²SCAN or might become so, and the hybrid hasn't tested any other charge. The valence-band top is the perfect cell's highest level, moved by r²SCAN's step from its k-point to the true top, and the gap of 4.9 eV is HSE06's by our DFT code.", "As the Fermi level rises through the gap, the defect's charge goes from 0 to −1. (0/−1) lies 2.43 eV above the valence-band top and 2.44 eV below the conduction-band bottom. No positive state was found to be stable in the gap (though the crossing (+1/0) lies only 0.02 eV inside the valence band).", "Counting from the valence-band top, the study from r²SCAN+rVV10's energies, in the same gap, has (+1/0) at 0.23 eV; (0/−1) at 2.46 eV. Not all of that study's levels are settled.", "At a charge of −1, it has 3 B at 1.46 Å, where N had 3 B at 1.44 Å. At a charge of 0, with one unpaired electron and 62% of the atoms' spin on one C, it has 3 B at 1.50 Å, where N had 3 B at 1.44 Å.", "At a charge of +1, HSE06 leaves a force of 1.0 eV/Å, net of any in the perfect cell, on an atom of a localised state that misses being stable by 0.02 eV, so that state might gain up to some tenths of an eV by relaxing.", "HSE06 often makes so wide a gap too narrow, by a few tenths of an eV or, in the widest, by over 2 eV, so levels may lie further from one edge or both than is given, and one just inside the true gap may be missed."], "on_the_method": {"known_error": "Only two deep acceptors' levels were checked, which were 0.06 and 0.13 eV deeper than measured."}}, "run_times": {"this_property": ["Our DFT code, r²SCAN single point, 2 runs (4 atoms): 3 s (324 k-points) and 4 s (1,350 k-points) on 4 vCPUs (AMD EPYC).", "Our DFT code, r²SCAN single point with band energies, 4 runs (4 atoms, 324 k-points): from 3 s (bands at 15 k-points) to 5 s (bands at 158 k-points) on 4 vCPUs (AMD EPYC), summing to 15 s.", "Our DFT code, HSE06 single point with band energies (4 atoms, 192 k-points, bands at 5 k-points): 9 s on 16 vCPUs (AMD EPYC).", "Our DFT code, r²SCAN single point with band energies (4 atoms, 720 k-points, bands at 4 k-points): 4 s on 4 vCPUs (AMD EPYC).", "Our DFT code, r²SCAN DFPT Γ-point phonons, permittivity and Born charges with their ground state (4 atoms, 324 k-points, further k-points of its own for the field's response): 11 s on 4 vCPUs (AMD EPYC).", "pydefect, finite-size charge corrections, 9 runs: 2 to 4 s each on 4 vCPUs (AMD EPYC), summing to 32 s.", "Its runs, timed or not, include those on the perfect crystal, and the semilocal search for the defect's structures."]}}